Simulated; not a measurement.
{"formula": "Sr3Zn2", "space_group": "R-3c", "property": "orbital make-up of the electronic states", "method": {"name": "r²SCAN, with Löwdin's projections of the states", "program": "our DFT code", "known_error": "In our tests on 61 crystals, our DFT code and VASP agreed within 0.05 eV on a centre and 1 point on a share nine times in ten, but another choice of orbitals often changes a share by 10 to 60% of itself, and typically moves a centre by 0.1 eV, or by 0.3 for an early metal's d and 0.7 for a metal's p."}, "notes": ["Our DFT code projects the states on free atoms' orbitals, made orthogonal by Löwdin's method, and our own script averages over energy, so counts and shares are approximate."], "caution": "Some of these results are doubtful; see the notes after them.", "values": {"filled_shells": null, "shares_at_the_fermi_level_percent": null}, "structure": {"cell": {"a": 7.921, "c": 20.841}, "sites": [["Sr", "18e", 0.3836, 0, 0.25], ["Zn", "12c", 0, 0, 0.1914]], "relaxed_in": "r²SCAN", "starting_structure": "a calculated one from the Alexandria database"}, "ground_state": {"method": "r²SCAN", "program": "our DFT code", "energy_above_hull_meV_per_atom": 56, "magnetic_order": "ferromagnetic"}, "notes_on_the_results": {"notes": ["A run for this analysis departs from the ground state's: a moment differs by 0.27 μB. So one of the two isn't converged, or they are in different states. For that reason its figures, which follow, don't count as the crystal's values. Filled states per atom, of the shells that this analysis covers, with their centre, and in brackets their mean energies around the 10% and the 90% mark: Zn 3d, 10.0 electrons at −7.38 eV (−7.72 to −7.14). Energies are from the Fermi level, and states are counted down to −17 eV. A shell may have gaps between its marks, and a little weight in a distant band can pull either one far out.", "A run for this analysis departs from the ground state's: a moment differs by 0.27 μB. So one of the two isn't converged, or they are in different states. For that reason its figures, which follow, don't count as the crystal's values. States at the Fermi level, per eV and per atom of each element: Sr 4d 0.663 and Zn 3d 0.004. So the states there are 71% Sr 4d and 29% in other orbitals. The d shell of Sr is wide enough to take in part of its neighbours' states, so its share can be too high. All the states, of both spins, per eV and atom: 0.563 at the Fermi level. Below it they average 0.889 over 0.3 eV and 0.617 over 1.5 eV, and above it 0.940 and 0.888. Averaged over about 0.1 eV, the curve that gives those means has 0.979 at its own Fermi level, so the figures at the Fermi level depend much on how the states are smeared and sampled. Within 1.5 eV of the Fermi level, and averaged over about 0.1 eV, that density is highest (1.03) at +0.35 eV. It is lowest (0.32) at −1.25 eV.", "The remaining notes are on the crystal's structure and ground state.", "Another structure of this formula, one built by analogy with a form of Sr₃Hg₂, in space group P4/mbm, lies 30 meV per atom below the crystal.", "DFT often gives a metal weak moments that the real one lacks, so this one's may not be real."]}, "run_times": {"this_property": ["Our DFT code, r²SCAN single point with density of states, 4 runs (10 atoms, 10×10×10 k-mesh for the density of states, spin-polarised): from 85 s (6×6×6 k-mesh) to 2.4 min (8×8×8 k-mesh) on 16 vCPUs (Intel Xeon), summing to 7.8 min.", "Of these, the runs added for the analysis of the shells (methods run: r²SCAN) used 61 vCPU-minutes.", "Of these, the runs added for the analysis of the Fermi level (methods run: r²SCAN) used 63 vCPU-minutes.", "A calculation may also rest on runs that weren't added for it."]}}